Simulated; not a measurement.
{"formula": "CuCrRuO6", "space_group": "Cc", "property": "Bader charges", "method": {"name": "r²SCAN+U (U = 3 eV on Cu and 1 eV on Cr), with Bader's analysis of the density", "program": "our DFT code", "known_error": "In our tests on over 100 crystals, our DFT code's and VASP's mean charges of an element differed by 0.01 e in the median, and by about 0.3 e at most, in perchlorates, where our DFT code's match a calculation with all the electrons."}, "notes": ["Sites are numbered by element in the order of the structure's list, and are given only where an element's atoms differ by 0.05 e or more.", "A Bader charge is not an oxidation state: in a salt it's usually smaller, and in an alloy it also counts how the atoms share the space.", "Our own script averages the atoms' charges, and gives any maximum of the density on a bond between two like atoms of a non-metal or metalloid to those atoms.", "The remaining notes are on the crystal's structure and ground state.", "A non-collinear magnetic order, of which none was calculated, may be lower.", "r²SCAN+U can choose the wrong magnetic order, or give one to a crystal that really has none.", "Where Cu is beyond divalent, the gap and the moments can be false: r²SCAN with a U gave both to LaCuO₃, whose films are paramagnetic metals (Wang et al., arXiv:2504.07369, 2025).", "With a U, an order of the d orbitals can distort a crystal far more than it really does."], "caution": "The crystal's structure or ground state is in some doubt; see the notes after the results.", "structure": {"cell": {"a": 5.12, "b": 8.263, "c": 8.803, "beta": 94.01}, "sites": [["Cu", "4a", 0, 0.0029, 0], ["Cr", "4a", 0.0006, 0.3229, 0.739], ["Ru", "4a", 0.0041, 0.3312, 0.2583], ["O", "4a", 0.1272, 0.4979, 0.6373], ["O", "4a", 0.1536, 0.17, 0.6329], ["O", "4a", 0.1654, 0.1794, 0.1284], ["O", "4a", 0.3413, 0.3205, 0.3726], ["O", "4a", 0.3422, 0.3292, 0.8664], ["O", "4a", 0.3756, 0.0018, 0.3643]], "relaxed_in": "r²SCAN+U (U = 3 eV on Cu and 1 eV on Cr)", "starting_structure": "a calculated one from the Alexandria database"}, "values": {"mean_charges_e": {"Cu": 1.33, "Cr": 2.07, "Ru": 2.19, "O": -0.93}, "charges_of_unlike_sites_e": {"O1": -0.91, "O2": -0.96, "O3": -0.97, "O4": -0.97, "O5": -0.92, "O6": -0.86}, "mean_basin_volumes_Å3": {"Cu": 9.2, "Cr": 6.7, "Ru": 9.4, "O": 11.3}}, "ground_state": {"method": "r²SCAN+U", "program": "our DFT code", "energy_above_hull_meV_per_atom": 120, "magnetic_order": "antiferromagnetic"}, "notes_on_the_results": {"notes": ["The remaining notes are on the crystal's structure and ground state.", "The crystal's relaxation began in space group P-31c with 18 atoms in the primitive cell, and didn't keep that symmetry.", "Against the structure on which the magnetic orders were first compared, the lowest one's relaxation shifts atoms by up to 0.10 Å.", "The crystal has moments on Ru, which has no U, and in our tests on such compounds so narrow a gap in r²SCAN+U was typically a seventh of HSE06's.", "The ground state leaves out spin–orbit coupling, which is strong on Ru, and can change or remove the moments, and with them the order and any gap."]}, "run_times": {"this_property": ["Our DFT code, r²SCAN+U single point with Bader charges (18 atoms, 216 k-points, spin-polarised): 86 s on 16 vCPUs (AMD EPYC)."]}}